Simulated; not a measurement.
{"formula": "La3Ag3Ga2", "space_group": "Cmcm", "property": "plasma frequency and Fermi velocity", "method": {"name": "r²SCAN", "program": "The DFT code and BoltzTraP2 26.3.1", "known_error": "In our tests on 28 metals, its plasma frequencies missed the measured ones by 13% in the median and were mostly too high, most of all in the magnets Fe and FeSn, at 1.7 and 2.6 times the measured."}, "notes": ["BoltzTraP2 interpolated the bands from 620 irreducible k-points. The sums over the Fermi surface are at 300 K, without spin–orbit coupling. The plasma frequency is Drude's, unscreened. All electrons are taken to have one mean free path λ, which isn't calculated. Correlations that make electrons heavier are left out."], "values": {"plasma_frequency_eV": 2.47, "rms_fermi_velocity_1e5_m_per_s": 2.38, "resistivity_times_mean_free_path_1e-16_ohm_m2": 21.5, "lowest_plasma_frequency_eV": 2.21, "highest_plasma_frequency_eV": 2.89, "resistivity_times_mean_free_path_along_best_axis_1e-16_ohm_m2": 16.5, "resistivity_times_mean_free_path_along_worst_axis_1e-16_ohm_m2": 26.2}, "structure": {"cell": {"a": 4.649, "b": 11.068, "c": 15.693}, "sites": [["La", "4c", 0, 0.1061, 0.25], ["La", "8f", 0, 0.3981, 0.0977], ["Ag", "4c", 0, 0.8172, 0.25], ["Ag", "8f", 0, 0.114, 0.0429], ["Ga", "8f", 0, 0.3047, 0.6042]], "relaxed_in": "r²SCAN", "starting_structure": "a calculated one from the Alexandria database"}, "ground_state": {"method": "r²SCAN", "program": "dft", "energy_above_hull_meV_per_atom": 58, "magnetic_order": "none"}, "notes_on_the_results": {"notes": ["The plasma frequency is 2.89 eV along a, 2.25 along c and 2.21 along b, with a root mean square of 2.47. On their own k-mesh, these sums have 1.04 states per eV and atom at the Fermi level.", "The resistivity times λ is 16.5 × 10⁻¹⁶ Ω m² along a, 24.4 along b and 26.2 along c, with a harmonic mean of 21.5."]}, "run_times": {"this_property": ["r²SCAN single point with band energies, 7 runs (16 atoms, 120 k-points): from 29 s (bands at 50 k-points) to 69 s (bands at 320 k-points) on 16 vCPUs, summing to 5.8 min.", "BoltzTraP2, band interpolation and Boltzmann transport, 4 runs (16 atoms, 10 bands): from 3 s (50 irreducible k-points) to 5 s (620 irreducible k-points) on 4 vCPUs (AMD EPYC), summing to 14 s.", "Together these used 93 vCPU-minutes."]}}